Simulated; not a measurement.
{"formula": "Rb3Tl3PbCl8", "space_group": "R-3m", "property": "Bader charges", "method": {"name": "r²SCAN+rVV10, with Bader's analysis of the density", "program": "our DFT code", "known_error": "In our tests on over 100 crystals, our DFT code's and VASP's mean charges of an element differed by 0.01 e in the median, and by about 0.3 e at most, in perchlorates, where our DFT code's match a calculation with all the electrons."}, "notes": ["A Bader charge is not an oxidation state: in a salt it's usually smaller, and in an alloy it also counts how the atoms share the space.", "Our own script averages the atoms' charges, and gives any maximum of the density on a bond between two like atoms of a non-metal or metalloid to those atoms.", "The values leave out spin–orbit coupling.", "The remaining notes are on the crystal's structure and ground state.", "Without spin–orbit coupling, the gap in r²SCAN+rVV10 of a halide of Tl or Pb is typically about 10% too narrow.", "With spin–orbit coupling a gap in r²SCAN+rVV10 is usually too narrow, so it needn't be nearer the real one than the gap without."], "values": {"mean_charges_e": {"Rb": 0.86, "Tl": 0.74, "Pb": 1.31, "Cl": -0.76}, "mean_basin_volumes_Å3": {"Rb": 28.2, "Tl": 33.0, "Pb": 24.2, "Cl": 35.3}}, "structure": {"cell": {"a": 9.007, "c": 22.769}, "sites": [["Rb", "9d", 0.5, 0, 0.5], ["Tl", "9e", 0.5, 0, 0], ["Pb", "3a", 0, 0, 0], ["Cl", "6c", 0, 0, 0.2515], ["Cl", "18h", 0.1511, 0.8489, 0.0744]], "relaxed_in": "r²SCAN+rVV10", "starting_structure": "a calculated one from the Alexandria database"}, "ground_state": {"method": "r²SCAN+rVV10", "program": "our DFT code", "energy_above_hull_meV_per_atom": 47, "magnetic_order": "none"}, "notes_on_the_results": {"notes": ["The basins leave out 8% of the cell, where the density is under 0.001 electrons per bohr³."]}, "run_times": {"this_property": ["Our DFT code, r²SCAN+rVV10 single point with Bader charges (15 atoms, 4×4×4 k-mesh): 51 s on 4 vCPUs (Intel Xeon)."]}}